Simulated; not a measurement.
{"formula": "CuAlS2", "space_group": "I-42d", "property": "relaxed structure and ground state", "method": {"name": "PBE", "program": "VASP 6.6.1", "in_general": "The crystal is relaxed with density functional theory in VASP, a plane-wave PAW code, using PBE, a GGA functional, with spin. DFT starts from a learned potential's guess (PET-MAD or PET-OMat) where that lies near the starting structure, and from the starting structure too where the guess goes far. A few collinear magnetic orders are tried wherever a moment survives, and the relaxation keeps the starting symmetry unless such an order lowers it. All this is at 0 K, for perfectly ordered crystals, without zero-point energy, spin–orbit coupling, a Hubbard U or long-range dispersion forces. VASP gives the energies, forces and stresses, and our own optimiser moves the atoms and the cell, with the stress corrected for the finite cutoff."}, "values": {"volume_Å3_per_atom": 18.77, "density_g_per_cm3": 3.42, "formation_energy_eV_per_atom": -0.817, "band_gap_eV": 1.65, "least_direct_gap_eV": 1.65, "magnetic_order": "none"}, "structure": {"cell": {"a": 5.333, "c": 10.559}, "sites": [["Cu", "4a", 0, 0, 0], ["Al", "4b", 0, 0, 0.5], ["S", "8d", 0.2566, 0.25, 0.125]], "relaxed_in": "PBE", "starting_structure": "a measured one from the Crystallography Open Database", "before_relaxation": {"space_group": "I-42d", "cell": {"a": 5.334, "c": 10.444}, "sites": [["Cu", "4a", 0, 0, 0], ["Al", "4b", 0, 0, 0.5], ["S", "8d", 0.268, 0.25, 0.125]]}}, "measured": ["Measured at an unlisted temperature: a = 5.334 Å and c = 10.444 Å (Brandt et al., Solid State Communications, 1973; COD 9009930). The relaxed volume is 1.1% larger. In the measured cell, the relaxed fractional coordinates put every atom within 0.07 Å of its measured place."], "notes_on_the_results": {"notes": ["Relaxed CuAlS₂: space group I-42d, 8 atoms in the primitive cell, 18.77 Å³ per atom, 3.42 g/cm³", "Neighbours: Cu has 4 S at 2.32 Å [CuS₄ tetrahedron]. Al has 4 S at 2.28 Å [AlS₄ tetrahedron]. S has 2 Al at 2.28 Å and 2 Cu at 2.32 Å. The shortest Cu–Cu distance is 3.75 Å, Cu–Al 3.75 Å and Al–Al 3.75 Å.", "Formation energy: −0.817 eV per atom, from fcc Cu (space group Fm-3m), fcc Al (space group Fm-3m) and orthorhombic S₈ (space group Fddd).", "Magnetism: no moments survive from a start with parallel spins.", "Band gap (PBE): 1.65 eV, direct, at Γ."]}, "run_times": {"this_calculation": ["VASP, PBE single point, 2 runs (8 atoms): 25 s (32 k-points, spin-polarised, light settings) and 25 s (147 k-points) on 16 vCPUs (AMD EPYC).", "The learned potential PET-OMat, finite-difference Hessian to precondition DFT's relaxation (8 atoms): 9 s on 4 vCPUs (AMD EPYC).", "VASP, PBE relaxation (8 atoms, 32 k-points, 2 steps): 20 s on 16 vCPUs (AMD EPYC).", "VASP, PBE single point with band energies (8 atoms, 75 k-points, bands at 64 k-points): 39 s on 16 vCPUs (AMD EPYC).", "Together these used 30 vCPU-minutes."]}}